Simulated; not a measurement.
{"formula": "SrYCuSe2S", "space_group": "Cmcm", "property": "Seebeck coefficient against doping and temperature", "of": {"carriers": "holes"}, "method": {"name": "Boltzmann equation at a constant relaxation time, on r²SCAN's bands with spin–orbit coupling", "program": "The DFT code and BoltzTraP2 26.3.1", "known_error": "In our only tests with gaps over 1 eV in r²SCAN, on three oxides and TiCoSb, whose gaps reach 2.2 eV, it fell short of all 14 measured coefficients, typically by a third. Our checks add no k-points between the lines that a note describes, so a value can occasionally be off by several times what they show, above all where many bands cross near an edge, as in a supercell."}, "notes": ["Each mass is that of one parabolic band with as many holes and the same conductivity or Seebeck coefficient.", "The values without an axis are for grains of all orientations side by side.", "While one sign of carrier conducts, the coefficient depends on how the relaxation time changes with energy, and not on its length. The second set of values has scattering in proportion to the density of states, which in doped crystals missed measurements by more, nearly always falling short, and sometimes had the wrong sign.", "Doping only moves the Fermi level in the static crystal's bands, which is crude at 10²¹ per cm³. Phonon drag and polarons are left out, and whether the crystal can be so doped or so heated isn't calculated.", "The remaining notes are on the crystal's structure and ground state.", "r²SCAN puts Cu's and Ag's filled d levels too high, so such a compound's gap is typically 0.6 to 1.1 eV too narrow, and can close."], "caution": "Some of these results are doubtful; see the notes after them.", "values": {"net_doping_per_cm3": [1e+18, 1e+19, 1e+20, 1e+21], "seebeck_coefficient_microvolt_per_K": {"300 K": [492, 300, 148, 63], "600 K": [633, 436, 252, 114], "900 K": [707, 512, 319, 152]}, "seebeck_coefficient_with_scattering_by_density_of_states_microvolt_per_K": {"300 K": [401, 210, 66, 16], "600 K": [523, 327, 148, 41], "900 K": [592, 403, 214, 68]}, "seebeck_coefficient_by_axis_microvolt_per_K": {"a": {"300 K": [475, 284, 136, 67], "600 K": [624, 427, 247, 119], "900 K": [705, 510, 319, 155]}, "b": {"300 K": [512, 320, 161, 71], "600 K": [652, 454, 268, 117], "900 K": [716, 520, 326, 148]}, "c": {"300 K": [515, 323, 159, 38], "600 K": [631, 433, 244, 97], "900 K": [700, 505, 311, 150]}}, "conductivity_over_relaxation_time_1e18_per_ohm_m_s": {"300 K": [0.031, 0.3, 2.6, 19], "600 K": [0.024, 0.23, 2.2, 18], "900 K": [0.019, 0.19, 1.9, 16]}, "conductivity_over_relaxation_time_by_axis_1e18_per_ohm_m_s": {"a": {"300 K": [0.053, 0.5, 3.9, 26], "600 K": [0.035, 0.35, 3.2, 25], "900 K": [0.028, 0.28, 2.7, 23]}, "b": {"300 K": [0.022, 0.22, 2.1, 19], "600 K": [0.02, 0.2, 1.9, 17], "900 K": [0.017, 0.17, 1.7, 15]}, "c": {"300 K": [0.019, 0.19, 1.8, 11], "600 K": [0.016, 0.16, 1.5, 10], "900 K": [0.012, 0.12, 1.2, 9.4]}}, "undoped_seebeck_coefficient_microvolt_per_K": {"600 K": -400, "900 K": -334}, "undoped_seebeck_coefficient_with_scattering_by_density_of_states_microvolt_per_K": {"600 K": -862, "900 K": -672}, "undoped_seebeck_coefficient_by_axis_microvolt_per_K": {"a": {"600 K": -448, "900 K": -384}, "b": {"600 K": -364, "900 K": -274}, "c": {"600 K": -327, "900 K": -283}}, "undoped_conductivity_over_relaxation_time_1e18_per_ohm_m_s": {"600 K": 1e-05, "900 K": 0.0015}, "undoped_conductivity_over_relaxation_time_by_axis_1e18_per_ohm_m_s": {"a": {"600 K": 1.6e-05, "900 K": 0.0024}, "b": {"600 K": 8.1e-06, "900 K": 0.0012}, "c": {"600 K": 6.2e-06, "900 K": 0.00089}}, "undoped_carriers_of_each_sign_per_cm3": {"600 K": 140000000000000.0, "900 K": 2.3e+16}, "fermi_level_below_the_valence_band_top_eV": {"300 K": [-0.08, -0.02, 0.06, 0.22], "600 K": [-0.24, -0.11, 0.01, 0.2], "900 K": [-0.42, -0.25, -0.06, 0.16]}, "conductivity_mass_in_electron_masses": {"300 K": [0.9, 0.93, 1.1, 1.5], "600 K": [1.2, 1.2, 1.3, 1.6], "900 K": [1.5, 1.5, 1.5, 1.8]}, "seebeck_mass_in_electron_masses": {"300 K": [0.99, 1.0, 1.3, 2.1], "600 K": [1.5, 1.5, 1.6, 2.1], "900 K": [1.8, 1.8, 1.8, 2.1]}, "highest_power_factor_over_relaxation_time_1e10_W_per_m_K2_s": {"300 K": 7.4, "600 K": 23, "900 K": 36}, "doping_at_that_power_factor_per_cm3": {"300 K": 1e+21, "600 K": 9e+20, "900 K": 1e+21}, "seebeck_coefficient_at_that_power_factor_microvolt_per_K": {"300 K": 63, "600 K": 118, "900 K": 152}, "with_a_coefficient_of_at_least_100_microvolt_per_K": {"highest_power_factor_over_relaxation_time_1e10_W_per_m_K2_s": {"300 K": 6.6}, "doping_at_that_power_factor_per_cm3": {"300 K": 3e+20}, "seebeck_coefficient_at_that_power_factor_microvolt_per_K": {"300 K": 101}}, "gap_of_these_bands_eV": 1.34}, "structure": {"cell": {"a": 4.041, "b": 13.399, "c": 10.32}, "sites": [["Sr", "4c", 0, 0.2613, 0.25], ["Y", "4a", 0, 0, 0], ["Cu", "4c", 0, 0.5253, 0.25], ["Se", "8f", 0, 0.3586, 0.5661], ["S", "4c", 0, 0.9294, 0.25]], "relaxed_in": "r²SCAN", "starting_structure": "a calculated one from the Open Quantum Materials Database"}, "ground_state": {"method": "r²SCAN", "program": "dft", "energy_above_hull_meV_per_atom": 0, "magnetic_order": "none"}, "notes_on_the_results": {"notes": ["The bands have a gap of 1.34 eV, against a gap of 1.36 eV without spin–orbit coupling.", "Within 0.3 eV of their top, the valence bands have maxima at Γ (one valley), at Γ (one valley, 0.06 eV lower), at Γ (one valley, 0.17 eV lower) and at the zone-boundary point k = (0, 0, 0.5) (one valley, 0.27 eV lower). Here k is in the reciprocal axes of the conventional cell. Valleys with a barrier of under 15 meV between them count as one. Where two bands cross, the interpolation can make the crossing look like a valley.", "The sums count the calculated bands' states within 1.2 eV of the band edges, with BoltzTraP2's limit on the Fermi function's argument (fd._FD_XMAX) set to 60. For the second set, our script finds the mean squared velocity at each energy in bins of 0.005 meV, on up to eight randomly shifted k-meshes.", "BoltzTraP2 interpolated the bands from 309 k-points that symmetry leaves distinct, and misses further points near the edges by about 1 meV. The crystal's lattice planes lie up to 10.3 Å apart, so each k-point near a band edge was put on a line of 12 across the zone, at right angles to those planes. As a check, the sums were repeated with lines of half as many, and with a Fourier series that is smoother from one line to the next, each time with other random shifts. That changes the given tables of Seebeck coefficients and conductivities by 4% or less, with a coefficient's size taken as at least 86 μV/K and at most 500.", "The undoped values hang on the gap, and the coefficient above all on the assumption that electrons and holes have the same relaxation time. At 600 and 900 K they hold only for a perfect crystal, since a real one's defects can outnumber so few carriers. At 300 K so few carriers cross the gap that they aren't given.", "The highest power factor is sought among the dopings of 10¹⁷ to 10²¹ per cm³ that give the coefficient the carriers' own sign, and leave the Fermi level within 0.5 eV of the gap. At 300 and 900 K it is still rising at one of those limits. At 300 K its coefficient is under 100 μV/K in size, so the carriers' own conduction of heat would leave a poor thermoelectric."]}, "run_times": {"this_property": ["r²SCAN+SOC single point with band energies, 3 runs (12 atoms, 48 k-points): from 36 s (bands at 34 k-points) to 56 s (bands at 79 k-points) on 16 vCPUs (Intel Xeon), summing to 2.4 min.", "r²SCAN+SOC single point with band energies (12 atoms, 48 k-points, bands at 176 k-points): 2.1 min on 16 vCPUs (Intel Xeon).", "BoltzTraP2, band interpolation and Boltzmann transport, 3 runs (12 atoms, 9 bands): from 8 s (309 irreducible k-points) to 10 s (205 irreducible k-points) on 4 vCPUs (AMD EPYC), summing to 28 s.", "BoltzTraP2, band interpolation and search for valleys (12 atoms, 9 bands, 139 irreducible k-points): 1 s on 4 vCPUs (AMD EPYC).", "Together these used 75 vCPU-minutes."]}}